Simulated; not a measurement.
{"reaction": "[BMe2(OiPr)]2 → 2 BMe2(OiPr)", "what": "Splitting the dimer of isopropoxydimethylborane, in the gas", "ligands": {"Me": "methyl", "OiPr": "isopropoxo"}, "about": "Each species is calculated as one uncharged molecule in vacuum, in its lowest form found, whatever its form in a real solid, liquid or vapour. Molecules are chosen to fill series, and some have never been made.", "series": ["Splitting the dimer of MMe2(OiPr), in the gas", "Splitting the dimer of B(OiPr)Z2, in the gas", "Splitting the dimer of BMe2Z, in the gas"], "method": {"program": "The DFT code, in Gaussian basis sets, with all electrons and scalar relativity (X2C).", "structures": "Shapes, conformers and spins were searched with the learned potential OrbMol-v2. The lowest few of each spin were then relaxed in PBE0-D3(BJ), which also gave the harmonic vibrations. That used x2c-TZVPPall on C and H, and the energies' basis on other atoms.", "energies": "Single points on those structures, each with a search for lower electronic states, in x2c-TZVPPall (quadruple zeta from K on) with added diffuse functions, and with no counterpoise correction. Open shells are unrestricted, and so is a singlet where that lowers it. Each species has the spin that is lowest in ωB97M-V, which is the main method. ωB97M(2) is a double hybrid.", "CCSD(T)": "On restricted Hartree–Fock orbitals, in x2c-TZVPPall, plus MP2's change on going to x2c-QZVPPall with added diffuse functions. Hf to Hg instead have cc-pwCVTZ-PP and cc-pwCVQZ-PP, with core potentials. The valence is correlated, with any shells just under it, and the rest is frozen. It isn't extrapolated to a complete basis.", "thermal_terms": "An ideal gas at 1 bar, of rigid rotors with PBE0-D3(BJ)'s unscaled harmonic vibrations. The entropy of modes under about 100 cm⁻¹ is damped by Grimme's formula. Only one conformer counts, so entropies and free energies of floppy molecules are rough. All the methods share these terms, and the spin–orbit shift.", "charges_and_bond_orders": "Intrinsic charges and spin populations come from the DFT code's own form of intrinsic atomic orbitals, and bond orders are Wiberg–Mayer indices in similar orbitals.", "spin_orbit_coupling": "Only degenerate radicals' first-order lowering is counted, from their PBE0 orbitals, or for a free atom from the DFT code's built-in PBE atom."}, "check_against_measurements": "This reaction counts as unchecked, as the check had too few cases like it. On 20 measured enthalpies of splitting dimers (halides of Li, Na, K, Al, Ga, In, Sn and Fe, and Al2Me6), ωB97M-V is off by a mean of 5 kJ/mol (3.1%), and passes the marks that were set beforehand.", "check_of_the_search": "Of 139 random reactions that were searched again, with 2.5 times the effort and other random starts, 0 of 263 species and 2 of 32 saddles came out over 4 kJ/mol lower. The largest fall in a barrier was 41 kJ/mol (13%). The reaction enthalpies moved by a mean of 0.1 kJ/mol (0.04%). That leaves out 1 whose repeat hadn't ended.", "products_less_reactants": {"enthalpy_at_298_K_kJ_per_mol": {"ωB97M-V": 19.2, "PBE0-D3(BJ)": 17.7, "r²SCAN-D4": 16.9, "ωB97M(2)": 16.3, "CCSD(T)": 18.4}, "agreement": "The 5 values agree on its sign. They span 3 kJ/mol, or 15% of ωB97M-V's.", "its_parts_kJ_per_mol": {"ωB97M-V electronic energy": 24.8, "spin–orbit shift": 0.0, "PBE0-D3(BJ) zero-point energy": -2.9, "heating to 298 K": -2.7}, "PBE0-D3(BJ)_entropy_at_298_K_J_per_mol_K": 180, "ωB97M-V_Gibbs_energy_at_1_bar_kJ_per_mol": {"298 K": -35, "500 K": -75, "700 K": -116}, "D3(BJ)_dispersion's_part_of_PBE0's_value_kJ_per_mol": 22.3}, "ceilings_on_the_rate": {"method": "A rough ceiling, as no path was searched: the equilibrium constant, times the rate at which the two products would rejoin if every collision of hard spheres 5 Å across did so, and at most kT/h. A barrier to rejoining, a change of spin or the need to line up makes the real rate lower, perhaps by powers of ten. It's the forward rate alone, in the high-pressure limit, so a small molecule at a reactor's pressure can be far slower, and a surface far faster. The rates aren't checked against measurements, and an error of 10 kJ/mol changes one 8-fold at 300 °C. The methods share their entropies, whose error can be tenfold too, and isn't in the spread.", "200 °C": "In every method it's at the cap that kT/h sets, 10^13.0 per s, so the energies don't limit it.", "300 °C": "In every method it's at the cap that kT/h sets, 10^13.1 per s, so the energies don't limit it.", "400 °C": "In every method it's at the cap that kT/h sets, 10^13.1 per s, so the energies don't limit it."}, "species": [{"species": "[BMe2(OiPr)]2", "name": "isopropoxydimethylborane dimer", "formula": "C10H26B2O2", "spin": "singlet", "starts_relaxed": {"by the learned potential": 64, "by DFT, until clearly higher": 4}, "in_PBE0-D3(BJ)": {"bonds_to_the_centre": [{"ligand": "Me", "count": 4, "distances_Å": {"B–C": 1.572}, "bond_order": 1.0, "relaxed_force_constant_N_per_m": 368, "ligand's_intrinsic_charge_e": -0.15}, {"ligand": "OiPr", "count": 2, "distances_Å": {"B–O": 1.357}, "bond_order": 1.22, "relaxed_force_constant_N_per_m": 626, "ligand's_intrinsic_charge_e": -0.15}], "angles_degrees": {"C–B–C": [122], "C–B–O": [116, 122]}, "distance_between_the_centres_Å": 3.813, "bond_order_between_the_centres": 0.0, "centre's_charge_e": {"intrinsic": 0.46, "Bader": 2.12}, "dipole_moment_D": 0.31, "highest_filled_level_eV": -7.97, "orbital_gap_eV": 7.73, "zero_point_energy_kJ_per_mol": 930.3, "entropy_at_298_K_J_per_mol_K": 624, "strongest_harmonic_infrared_bands_[cm⁻¹,km/mol]": [[1179, 141], [1339, 287], [1375, 315], [1394, 398], [3135, 134]], "atoms_Å": "B 0.000 0.000 0.000; C 0.687 0.314 -1.378; H -0.022 0.552 -2.171; H 1.409 1.132 -1.288; H 1.274 -0.555 -1.698; C 0.845 -0.190 1.320; H 0.679 0.651 2.002; H 1.916 -0.232 1.121; H 0.568 -1.090 1.876; C -2.387 -1.875 1.209; C -2.144 -0.383 1.136; C -3.429 0.407 1.024; O -1.354 -0.092 -0.015; H -1.447 -2.424 1.286; H -3.000 -2.122 2.078; H -2.909 -2.213 0.311; H -1.603 -0.058 2.030; H -3.983 0.100 0.134; H -4.058 0.232 1.898; H -3.220 1.474 0.950; B -0.732 3.455 1.436; C -1.253 3.158 2.889; H -2.327 2.975 2.935; H -0.730 2.301 3.325; H -1.020 4.003 3.546; C 0.804 3.667 1.135; H 1.188 2.884 0.474; H 1.409 3.651 2.043; H 0.994 4.615 0.622; C -1.551 5.261 -1.175; C -1.389 3.779 -0.909; C -2.326 2.936 -1.745; O -1.675 3.517 0.463; H -0.867 5.848 -0.558; H -1.347 5.487 -2.223; H -2.572 5.573 -0.946; H -0.357 3.482 -1.121; H -3.363 3.212 -1.542; H -2.129 3.091 -2.807; H -2.198 1.878 -1.515"}}, {"species": "BMe2(OiPr)", "name": "isopropoxydimethylborane", "formula": "C5H13BO", "spin": "singlet", "starts_relaxed": {"by the learned potential": 32, "by DFT, until clearly higher": 1}, "in_PBE0-D3(BJ)": {"bonds_to_the_centre": [{"ligand": "Me", "count": 2, "distances_Å": {"B–C": 1.57}, "bond_order": 1.0, "relaxed_force_constant_N_per_m": 372, "ligand's_intrinsic_charge_e": -0.15}, {"ligand": "OiPr", "count": 1, "distances_Å": {"B–O": 1.358}, "bond_order": 1.22, "relaxed_force_constant_N_per_m": 623, "ligand's_intrinsic_charge_e": -0.16}], "angles_degrees": {"C–B–C": [122], "C–B–O": [116, 122]}, "centre's_charge_e": {"intrinsic": 0.47, "Bader": 2.12}, "dipole_moment_D": 1.38, "highest_filled_level_eV": -7.98, "orbital_gap_eV": 7.76, "zero_point_energy_kJ_per_mol": 463.7, "entropy_at_298_K_J_per_mol_K": 402, "strongest_harmonic_infrared_bands_[cm⁻¹,km/mol]": [[1339, 156], [1375, 210], [1390, 216], [1470, 68], [3133, 81]], "atoms_Å": "B 0.000 0.000 0.000; C 1.135 -0.437 0.993; H 1.101 0.161 1.909; H 0.970 -1.472 1.315; H 2.134 -0.366 0.563; C -1.512 0.070 0.451; H -1.842 1.114 0.507; H -2.191 -0.427 -0.247; H -1.666 -0.365 1.439; C 0.178 1.835 -3.074; C -0.493 0.726 -2.294; C -0.818 -0.472 -3.160; O 0.396 0.324 -1.258; H -0.472 2.187 -3.877; H 0.410 2.678 -2.422; H 1.111 1.476 -3.513; H -1.416 1.111 -1.849; H 0.097 -0.882 -3.592; H -1.489 -0.189 -3.974; H -1.302 -1.256 -2.575"}}], "notes_on_the_results": {"remarks": ["The lowest dimer found is a loose pair, with no bonded bridge."]}, "run_times": ["search over shapes, conformers and spins, with the learned potential OrbMol-v2, 2 runs (20 to 40 atoms): 55 to 728 s each on 4 vCPUs (AMD EPYC).", "PBE0-D3(BJ) relaxations and vibrations, in the DFT code (40 atoms): 541 s on 16 vCPUs (AMD EPYC).", "single points in four functionals, with PBE0's charges and bond orders, in the DFT code (40 atoms): 343 s on 16 vCPUs (Intel Xeon).", "PBE0-D3(BJ) relaxations and vibrations, in the DFT code (20 atoms): 66 s on 8 vCPUs (AMD EPYC).", "single points in four functionals, with PBE0's charges and bond orders, in the DFT code (20 atoms): 86 s on 8 vCPUs (AMD EPYC).", "CCSD(T) in a triple-zeta basis, and MP2 in a quadruple-zeta one, in the DFT code (40 atoms): 71 s on one H200.", "CCSD(T) in a triple-zeta basis, and MP2 in a quadruple-zeta one, in the DFT code (20 atoms): 299 s on 16 vCPUs (AMD EPYC)."]}